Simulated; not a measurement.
{"formula": "CmB3O6", "space_group": "C2/c", "property": "electric field gradients and quadrupole couplings", "method": {"name": "r²SCAN", "program": "dft", "known_error": "In our tests on 74 crystals, none a known magnet or with a U, 83 quadrupole couplings lay typically 10% from the measured ones, but small ones can be far off, and in four salts with nearly degenerate d orbitals Fe's Mössbauer splittings were mostly 1.6 to 3 times too large."}, "notes": ["The gradients are for atoms at rest. Vzz is the tensor's principal value of largest size. A coupling is the size of eQVzz/h, for the isotope's tabulated quadrupole moment Q (Stone, IAEA, INDC(NDS)-0833, 2021). A site's number counts its element's sites in the structure's order.", "Spin–orbit coupling is left out, which can move the gradients at and beside Cm. In our tests it moved some heavy elements' by next to nothing, and Bi's in Bi₂Se₃ by over half.", "The gradients are those of the magnetic state, whose order, uneven filling of the orbitals or slight distortion can give a site a gradient or an asymmetry that the structure's symmetry forbids. Where it makes a site's atoms differ, the largest is given. An NQR line leaves out the hyperfine field of that order, which would split it.", "The remaining notes are on the crystal's structure and ground state.", "Nearly all the compounds of Cm from which the hull is built are copies of like elements' compounds, so a missing competing phase is likelier than usual.", "The gap in r²SCAN is typically 20 to 30% too narrow, by our tests.", "With spin–orbit coupling a gap in r²SCAN is usually too narrow, so it needn't be nearer the real one than the gap without.", "r²SCAN can choose the wrong magnetic order, or give one to a crystal that really has none."], "caution": "Some of these results are doubtful; see the notes after them.", "values": {"sites": {"Cm": {"Vzz_1e21_V_per_m2": null}, "B1": {"Vzz_1e21_V_per_m2": 0.154, "asymmetry": 0.93, "Vzz_axis": "at 66° to its shortest bond (to O)", "isotope": "11B", "quadrupole_coupling_size_MHz": 0.151, "highest_NQR_line_MHz": 0.086}, "B2": {"Vzz_1e21_V_per_m2": 2.78, "asymmetry": 0.4, "Vzz_axis": "at 87° to its shortest bond (to O)", "isotope": "11B", "quadrupole_coupling_size_MHz": 2.73, "highest_NQR_line_MHz": 1.4}, "O1": {"Vzz_1e21_V_per_m2": -9.71, "asymmetry": 1.0, "isotope": "17O", "quadrupole_coupling_size_MHz": 6.01, "highest_NQR_line_MHz": 1.59}, "O2": {"Vzz_1e21_V_per_m2": 8.54, "asymmetry": 0.94, "isotope": "17O", "quadrupole_coupling_size_MHz": 5.28, "highest_NQR_line_MHz": 1.41}, "O3": {"Vzz_1e21_V_per_m2": -5.3, "asymmetry": 0.59, "isotope": "17O", "quadrupole_coupling_size_MHz": 3.28, "highest_NQR_line_MHz": 0.928}}}, "structure": {"cell": {"a": 9.788, "b": 8.096, "c": 6.351, "beta": 126.61}, "sites": [["Cm", "4e", 0, 0.2011, 0.25], ["B", "4e", 0, 0.7791, 0.25], ["B", "8f", 0.2256, 0.4335, 0.085], ["O", "8f", 0.1019, 0.3131, 0.9929], ["O", "8f", 0.1054, 0.112, 0.7115], ["O", "8f", 0.2005, 0.411, 0.5027]], "relaxed_in": "r²SCAN", "starting_structure": "a guess, made by putting other elements into another crystal's structure, with its cell estimated from like compounds, by learned potentials and a fit to DFT's volumes"}, "ground_state": {"method": "r²SCAN", "program": "dft", "energy_above_hull_meV_per_atom": 16, "magnetic_order": "antiferromagnetic"}, "notes_on_the_results": {"notes": ["In 10²¹ V/m², Vzz comes out as −28.1 (asymmetry 0.40) at Cm. That isn't given as a value, since the f shell may be partly filled, and this calculation can't be relied on for which of its orbitals are filled.", "By Löwdin's projections, B1's p orbital along the axis of Vzz holds 0.58 electrons, and the two across it 0.58 each on average; B2's p orbital along the axis of Vzz holds 0.48 electrons, and the two across it 0.63 each on average. These counts move charge from anions to cations, so they compare only between sites with like neighbours, and to about 0.03 electron. In our tests an imbalance of under 0.2 electron followed the gradient poorly.", "Where the asymmetry is near 1, Vzz's sign and axis say little.", "The remaining notes are on the crystal's structure and ground state.", "The crystal lies 16 meV per atom above another structure of this formula, one built by analogy with a form of NdB₃O₆, in space group Pnma."]}, "run_times": {"this_property": ["r²SCAN single point with electric field gradients (20 atoms, 6×6×6 k-mesh, spin-polarised): 22 s on 16 vCPUs (AMD EPYC).", "r²SCAN single point (20 atoms, 6×6×6 k-mesh, spin-polarised): 57 s on 16 vCPUs (Intel Xeon).", "Together these used 21 vCPU-minutes."]}}